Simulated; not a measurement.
{"formula": "Mg2Pd8Al", "space_group": "C2/m", "property": "orbital make-up of the electronic states", "method": {"name": "r²SCAN, with Löwdin's projections of the states", "program": "our DFT code", "known_error": "In our tests on 61 crystals, our DFT code and VASP agreed within 0.05 eV on a centre and 1 point on a share nine times in ten, but another choice of orbitals often changes a share by 10 to 60% of itself, and typically moves a centre by 0.1 eV, or by 0.3 for an early metal's d and 0.7 for a metal's p."}, "notes": ["Our DFT code projects the states on free atoms' orbitals, made orthogonal by Löwdin's method, and our own script averages over energy, so counts and shares are approximate.", "A shell's centre is the mean energy of the middle 80% of its filled states, over all its element's atoms, and its marks are the means around their 10% and 90% points. Its count includes its share of the bonds, so a formally empty shell has one too.", "Energies are from the Fermi level, and states are counted down to −12 eV, or −17 for Al 3p. A shell may have gaps between its marks, so its centre is a mean and needn't be a level. Weight in a distant band can pull a mark far out, and the centre too.", "Densities of states are of both spins, and are converged to about 5%, except beside narrow peaks and in dips. Those at the Fermi level are averaged over about 0.1 eV, so beside a steep edge they take in its tail.", "The rest of the states lies in shells that aren't named, such as most elements' outer s, or in no orbital, as between the atoms. Most metals' empty p shells aren't projected on, so their neighbours' counts and shares take in part of that weight."], "structure": {"cell": {"a": 13.949, "b": 4.079, "c": 6.005, "beta": 104.47}, "sites": [["Mg", "4i", 0.2801, 0, 0.3459], ["Pd", "4i", 0.093, 0, 0.4481], ["Pd", "4i", 0.1737, 0, 0.9146], ["Pd", "4i", 0.3548, 0, 0.8079], ["Pd", "4i", 0.4616, 0, 0.2635], ["Al", "2a", 0, 0, 0]], "relaxed_in": "r²SCAN", "starting_structure": "a calculated one from the Alexandria database"}, "values": {"filled_shells": {"Pd 4d": {"electrons_per_atom": 9.5, "centre_eV": -2.69, "lower_mark_eV": -4.5, "upper_mark_eV": -0.9}, "Al 3p": {"electrons_per_atom": 2.0, "centre_eV": -3.82, "lower_mark_eV": -5.5, "upper_mark_eV": -1.0}}, "states_at_the_fermi_level_per_eV_per_atom": 0.3, "mean_states_per_eV_per_atom_in_ranges_from_the_fermi_level": {"−1.5 to 0 eV": 1.19, "−0.3 to 0 eV": 0.5, "0 to 0.3 eV": 0.31, "0 to 1.5 eV": 0.32}, "shares_at_the_fermi_level_percent": {"Pd 4d": 60, "Al 3p": 10, "the rest": 31}, "states_at_the_fermi_level_per_eV_per_atom_of_its_element": {"Pd 4d": 0.25, "Al 3p": 0.33}}, "ground_state": {"method": "r²SCAN", "program": "our DFT code", "energy_above_hull_meV_per_atom": 37, "magnetic_order": "none"}, "notes_on_the_results": {"notes": ["Within 1.5 eV of the Fermi level the density of states, per eV and atom and averaged over about 0.1 eV, is highest (2.03) at −1.40 eV. Within 1.5 eV of the Fermi level it is lowest (0.28) at the upper end of that range."]}, "run_times": {"this_property": ["Our DFT code, r²SCAN single point with density of states (11 atoms, 486 k-points, 3,468-point k-mesh for the density of states): 95 s on 16 vCPUs (AMD EPYC)."]}}